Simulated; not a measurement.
{"material": "ZrO2 with Cr on 6.25% of the cation sites and compensating vacancies on 1.56% of the O sites, stress-free", "series": ["ZrO2 with 2 X on cation sites and 1 anion vacancy, in a cell of 32 formula units, stress-free: the element X changes", "Fluorite oxides with 2 Cr on cation sites and 1 anion vacancy, in a cell of 32 formula units, stress-free: the host changes", "ZrO2 with 2n Cr on cation sites and n anion vacancies, in a cell of 32 formula units, stress-free: the number n changes"], "method": "Plane-wave PAW DFT in our DFT code, with static nuclei, in a neutral periodic cell of 32 formula units, Zr30Cr2O63. Structures were searched with the learned potential PET-MAD, which also proposed the steps, and relaxed on r²SCAN+rVV10's forces at the k-point (¼, ¼, ¼). Values in r²SCAN, PBEsol and LDA are each relaxed again in that functional, on its own lattice, and HSE06's are single points on the r²SCAN+rVV10 structures. Energies, gaps and charges are taken on four k-points that include Γ, after a search for lower electronic states, which also tries spin in the main method, and in the others if the gap is narrow. A gap is between the last filled and the first empty level there, a defect's included. The smooth cutoff is centred at 570 eV, or 510 eV in HSE06. The cell's edges are free and its angles held, but for the monoclinic phase's own. The polar phase's long axis is a, its polar and spacer layers alternate along b, and its polar axis is c. Space groups are those of the pure oxides. Each phase was tested for a plateau by relaxing its atoms further, towards 0.001 eV/Å, and then its cell if they moved, and any fall of over 0.5 meV per formula unit was kept. The cations are in one fixed quasi-random arrangement. The moments of Cr start high and parallel, and there is no Hubbard U. The search for lower states seldom changes that order, though opposed moments can lie lower, and by unlike amounts in different structures. Coordinations are Hoppe's effective ones, with their weighted bond lengths. PET-MAD tried each compensating vacancy or guest anion on each site in turn, separately in each stress-free phase. The search for the tetragonal phase leans against forms in which Hf and Zr lose their eighth bond, and of two searches for a sevenfold phase, one that keeps it whole is preferred to one that half collapses. Two cells' levels are lined up by the mean electrostatic potential at their O atoms. There is no vibrational, surface or interface energy.", "known_errors": ["The checks against measurements give mean differences, for r²SCAN+rVV10 unless another method is named. Our marks were set beforehand. A value's is in brackets, and changes between compositions or stresses have to be within 50% of their size, with 80% going the right way.", "The polar phase's lattice constants, against measured ones of HfO2 with Ce, Y or Zr and of ZrO2: 0.6% off on 16 values (mark 1%). This met our marks.", "The HSE06 gap, against a film of Hf0.5Zr0.5O2: 6% too high on 1 value (mark 10%). This met our marks.", "The tetragonal phase's energy over the monoclinic's at 0 K, against the heats of that change in hot HfO2 and ZrO2: 28% too high on 2 values (mark 30%); the change is 98% off. This missed our marks.", "Whether the dopants with which one lab found a high remanent polarisation (Y, La, Sr, Ba, Nd, Sm and Er) favour polar over monoclinic HfO2, at 6.25%, more than those with a low one (Al, Ga, In, Mg, Co and Ni): 42 of 42 pairs go the right way. This met our marks. The order within either group wasn't tested.", "Which way HfO2's phases move with more Y, Sr, Ba, Mg or Ce, against experiment: 5 of 6 go the right way. This met our marks. The wrong one is Mg's.", "Other dopants weren't checked, nor the effects of vacancies or strain.", "VASP's r²SCAN+rVV10 differs by 6% on 23 energies (of 36 meV per formula unit on average).", "In undoped crystals, on 33 energies (of 47 meV per formula unit on average), the differences from the RPA are 6% for r²SCAN+rVV10, 33% for r²SCAN, 13% for PBEsol, 35% for LDA and 50% for HSE06.", "A doped cell's stress-free phases are searched twice, the second time harder. So a lower form may remain.", "Another quasi-random arrangement of the dopants changed 84 energies between phases by 24% on average, and 28 meV per formula unit at most."], "energy_over_the_polar_phase_meV_per_formula_unit": {"monoclinic (P2₁/c)": {"r²SCAN+rVV10": -31.6, "r²SCAN": -48.5, "PBEsol": -49.1, "LDA": -36.1, "HSE06": -63.9, "methods_agree_on_the_sign": "yes"}, "antipolar orthorhombic (Pbca)": {"r²SCAN+rVV10": -6.2, "r²SCAN": -1.6, "PBEsol": -2.2, "LDA": -4.6, "HSE06": 1.2, "methods_agree_on_the_sign": "too close to tell"}, "tetragonal (P4₂/nmc)": {"r²SCAN+rVV10": 24.9, "r²SCAN": 26.3, "PBEsol": 23.7, "LDA": 11.3, "HSE06": 25.8, "methods_agree_on_the_sign": "yes"}}, "lowest_of_these": {"r²SCAN+rVV10": "monoclinic", "r²SCAN": "monoclinic", "PBEsol": "monoclinic", "LDA": "monoclinic", "HSE06": "monoclinic"}, "r²SCAN+rVV10_over_the_polar_phase_in_two_other_quasi_random_arrangements_searched_once_meV_per_formula_unit": [{"monoclinic": -30.3, "antipolar": -30.2, "tetragonal": 28.1}, {"monoclinic": -35.3, "antipolar": -14.3, "tetragonal": 16.9}], "changes": {"from": "ZrO2, stress-free", "the monoclinic (P2₁/c) phase's energy over the polar phase's, in meV per formula unit": {"r²SCAN+rVV10": 2.6, "r²SCAN": 1.9, "PBEsol": 3.6, "LDA": 3.4, "HSE06": -1.2, "methods_agree_on_the_sign": "too close to tell"}, "the antipolar orthorhombic (Pbca) phase's energy over the polar phase's, in meV per formula unit": {"r²SCAN+rVV10": 7.6, "r²SCAN": 8.4, "PBEsol": 9.0, "LDA": 8.6, "HSE06": 8.6, "methods_agree_on_the_sign": "yes"}, "the tetragonal (P4₂/nmc) phase's energy over the polar phase's, in meV per formula unit": {"r²SCAN+rVV10": -1.9, "r²SCAN": -4.1, "PBEsol": -2.3, "LDA": 1.2, "HSE06": -5.9, "methods_agree_on_the_sign": "too close to tell"}, "the polar phase's gap, in eV": {"r²SCAN+rVV10": -1.79, "r²SCAN": -1.83, "PBEsol": -2.34, "LDA": -2.49, "HSE06": -1.1, "methods_agree_on_the_sign": "yes"}, "the polar phase's last filled and first empty levels, in eV": {"HSE06": [0.47, -0.62]}}, "phases": {"polar orthorhombic (Pca2₁)": {"search": "PET-MAD relaxed 91 starts, of which 90 kept this phase, and r²SCAN+rVV10 refined 14.", "r²SCAN+rVV10": {"a_b_c_A": [5.261, 5.052, 5.066], "volume_per_cation_site_A3": 33.66, "by_element": {"Cr": {"coordination": 5.4, "bond_A": 2.004, "bader_charge_e": 1.87}, "Zr": {"coordination": 6.6, "bond_A": 2.139, "bader_charge_e": 2.69}, "O": {"coordination": 3.4, "bond_A": 2.131, "bader_charge_e": -1.34}}, "mean_anion_shifts_from_fluorite_A": {"tetragonal_along_a": 0.359, "polar_along_c": 0.262, "antipolar_along_c": 0.279}, "moment_muB": 6.0, "rms_shift_from_the_pure_phase_A": 0.12}, "r²SCAN": {"a_b_c_A": [5.277, 5.063, 5.081]}, "PBEsol": {"a_b_c_A": [5.246, 5.041, 5.054]}, "LDA": {"a_b_c_A": [5.199, 5.006, 5.013]}, "gap_eV": {"r²SCAN+rVV10": 2.61, "r²SCAN": 2.57, "PBEsol": 1.53, "LDA": 1.41, "HSE06": 4.42}, "lowest_sites_found": [{"what": "anion vacancy", "bonded_sites": ["Cr", "Zr", "Zr", "Zr"], "nearest_dopant_A": 2.1}]}, "monoclinic (P2₁/c)": {"search": "PET-MAD relaxed 91 starts, of which 90 kept this phase, and r²SCAN+rVV10 refined 12.", "r²SCAN+rVV10": {"a_b_c_A": [5.315, 5.13, 5.188], "angles_deg": [90.0, 90.0, 99.2], "volume_per_cation_site_A3": 34.91, "by_element": {"Cr": {"coordination": 5.3, "bond_A": 1.998, "bader_charge_e": 1.87}, "Zr": {"coordination": 6.6, "bond_A": 2.136, "bader_charge_e": 2.68}, "O": {"coordination": 3.4, "bond_A": 2.129, "bader_charge_e": -1.33}}, "moment_muB": 6.0}, "r²SCAN": {"a_b_c_A": [5.34, 5.149, 5.189], "angles_deg": [90.0, 90.0, 99.3]}, "PBEsol": {"a_b_c_A": [5.306, 5.123, 5.175], "angles_deg": [90.0, 90.0, 99.6]}, "LDA": {"a_b_c_A": [5.253, 5.081, 5.144], "angles_deg": [90.0, 90.0, 99.6]}, "gap_eV": {"r²SCAN+rVV10": 2.21, "r²SCAN": 2.23, "PBEsol": 1.16, "LDA": 0.99, "HSE06": 4.04}, "last_filled_and_first_empty_levels'_shifts_from_the_polar_phase_eV": {"HSE06": [0.12, -0.27]}, "lowest_sites_found": [{"what": "anion vacancy", "bonded_sites": ["Cr", "Zr", "Zr"], "nearest_dopant_A": 2.0}]}, "antipolar orthorhombic (Pbca)": {"search": "PET-MAD relaxed 91 starts, of which 91 kept this phase, and r²SCAN+rVV10 refined 10.", "r²SCAN+rVV10": {"a_b_c_A": [5.234, 5.03, 5.068], "volume_per_cation_site_A3": 33.36, "by_element": {"Cr": {"coordination": 5.8, "bond_A": 2.027, "bader_charge_e": 1.88}, "Zr": {"coordination": 6.7, "bond_A": 2.143, "bader_charge_e": 2.69}, "O": {"coordination": 3.4, "bond_A": 2.134, "bader_charge_e": -1.34}}, "moment_muB": 6.0}, "r²SCAN": {"a_b_c_A": [5.243, 5.043, 5.083]}, "PBEsol": {"a_b_c_A": [5.22, 5.02, 5.057]}, "LDA": {"a_b_c_A": [5.178, 4.984, 5.017]}, "gap_eV": {"r²SCAN+rVV10": 2.71, "r²SCAN": 2.71, "PBEsol": 1.68, "LDA": 1.54, "HSE06": 4.36}, "last_filled_and_first_empty_levels'_shifts_from_the_polar_phase_eV": {"HSE06": [0.23, 0.16]}, "lowest_sites_found": [{"what": "anion vacancy", "bonded_sites": ["Cr", "Zr", "Zr", "Zr"], "nearest_dopant_A": 2.2}]}, "tetragonal (P4₂/nmc)": {"search": "PET-MAD relaxed 91 starts, of which 91 kept this phase, and r²SCAN+rVV10 refined 16.", "r²SCAN+rVV10": {"a_b_c_A": [5.195, 5.08, 5.078], "volume_per_cation_site_A3": 33.5, "by_element": {"Cr": {"coordination": 5.4, "bond_A": 1.982, "bader_charge_e": 1.87}, "Zr": {"coordination": 6.5, "bond_A": 2.146, "bader_charge_e": 2.69}, "O": {"coordination": 3.2, "bond_A": 2.133, "bader_charge_e": -1.34}}, "moment_muB": 6.0, "rms_shift_from_the_pure_phase_A": 0.17, "share_of_Hf_and_Zr_with_eight_bonds_of_those_that_vacancies_allow": 1}, "r²SCAN": {"a_b_c_A": [5.224, 5.093, 5.089]}, "PBEsol": {"a_b_c_A": [5.174, 5.069, 5.066]}, "LDA": {"a_b_c_A": [5.104, 5.028, 5.027]}, "gap_eV": {"r²SCAN+rVV10": 1.91, "r²SCAN": 1.98, "PBEsol": 0.89, "LDA": 0.61, "HSE06": 3.8}, "last_filled_and_first_empty_levels'_shifts_from_the_polar_phase_eV": {"HSE06": [0.39, -0.22]}, "lowest_sites_found": [{"what": "anion vacancy", "bonded_sites": ["Cr", "Zr", "Zr", "Zr"], "nearest_dopant_A": 2.1}]}, "non-polar orthorhombic (Pbcn)": {"search": "PET-MAD relaxed 155 starts, of which 14 kept this phase, and r²SCAN+rVV10 refined 3.", "not_found": "In r²SCAN+rVV10 it relaxed to a structure nearer to the polar phase. It ended 0.11 Å rms from the pure polar phase, with 0 atoms over 0.7 Å from its sites, and 6% of the way to the antipolar phase. That end lies at +7.5 meV per formula unit from the polar phase."}}, "r²SCAN+rVV10_structure_of_the_polar_phase": {"cell_A": [[10.521, 0.0, 0.0], [0.0, 10.104, 0.0], [0.0, 0.0, 10.133]], "fractional_positions": {"Cr": "0.0129 0.9943 0.0181; 0.2160 0.5009 0.2704", "Zr": "0.0166 0.0040 0.4996; 0.9846 0.2363 0.2430; 0.9747 0.2485 0.7443; 0.0207 0.5099 0.0013; 0.0121 0.5066 0.4990; 0.9877 0.7390 0.2469; 0.9853 0.7449 0.7518; 0.2347 0.0117 0.2446; 0.2431 0.9946 0.7543; 0.2724 0.2650 0.0209; 0.2654 0.2394 0.5055; 0.2342 0.5122 0.7433; 0.2640 0.7437 0.0005; 0.2652 0.7356 0.4874; 0.5109 0.0125 0.0001; 0.5145 0.0066 0.4990; 0.4876 0.2478 0.2554; 0.4817 0.2455 0.7510; 0.5201 0.5148 0.9990; 0.5144 0.5073 0.4952; 0.4872 0.7399 0.2465; 0.4837 0.7409 0.7432; 0.7348 0.0070 0.2445; 0.7355 0.0092 0.7498; 0.7688 0.2374 0.9970; 0.7647 0.2371 0.4937; 0.7383 0.5069 0.2479; 0.7344 0.5120 0.7497; 0.7687 0.7464 0.9993; 0.7651 0.7420 0.4978", "O": "0.1285 0.1408 0.1042; 0.1162 0.1444 0.3765; 0.1359 0.1462 0.6510; 0.0747 0.4044 0.1785; 0.1851 0.4080 0.4350; 0.0656 0.4127 0.6769; 0.1798 0.4022 0.9167; 0.1402 0.6411 0.1249; 0.1145 0.6357 0.3714; 0.1333 0.6471 0.6214; 0.1179 0.6450 0.8746; 0.0668 0.9100 0.1779; 0.1822 0.9063 0.4213; 0.0701 0.9085 0.6761; 0.1700 0.9221 0.9289; 0.3866 0.1162 0.1305; 0.3642 0.1042 0.3781; 0.3865 0.1043 0.6295; 0.3468 0.1236 0.8800; 0.3200 0.3551 0.1917; 0.4356 0.3337 0.4383; 0.3189 0.3445 0.6781; 0.4370 0.3470 0.9330; 0.3986 0.6280 0.1078; 0.3614 0.5998 0.3613; 0.3833 0.6062 0.6167; 0.3649 0.6109 0.8679; 0.3192 0.8502 0.1731; 0.4336 0.8369 0.4261; 0.3183 0.8387 0.6669; 0.4193 0.8589 0.9093; 0.6351 0.1469 0.1243; 0.6166 0.1409 0.3740; 0.6350 0.1452 0.6248; 0.6127 0.1437 0.8745; 0.5687 0.4130 0.1798; 0.6822 0.4062 0.4261; 0.5673 0.4123 0.6808; 0.6894 0.4098 0.9280; 0.6431 0.6427 0.1249; 0.6163 0.6419 0.3732; 0.6334 0.6442 0.6225; 0.6168 0.6494 0.8731; 0.5667 0.9093 0.1718; 0.6830 0.9084 0.4266; 0.5692 0.9084 0.6759; 0.6806 0.9128 0.9301; 0.8833 0.0967 0.1197; 0.8668 0.1033 0.3702; 0.8837 0.1069 0.6196; 0.8758 0.1068 0.8698; 0.8203 0.3364 0.1761; 0.9327 0.3390 0.4246; 0.8179 0.3426 0.6743; 0.9394 0.3373 0.9283; 0.8894 0.6029 0.1261; 0.8654 0.6062 0.3755; 0.8836 0.6075 0.6262; 0.8680 0.6073 0.8763; 0.8169 0.8357 0.1840; 0.9357 0.8385 0.4302; 0.8179 0.8419 0.6801; 0.9336 0.8425 0.9364"}}, "run_times": ["one phase's search with PET-MAD, and its r²SCAN+rVV10 relaxations in our DFT code, 20 runs (95 atoms): 494 to 3,922 s each on 8 vCPUs (AMD EPYC).", "tighter r²SCAN+rVV10 relaxations of the phases in our DFT code, 12 runs (95 atoms): 110 to 447 s each on 8 vCPUs (AMD EPYC, Intel Xeon).", "r²SCAN+rVV10 single points in our DFT code, with a search for lower electronic states and Bader charges (95 atoms): 650 s on 16 vCPUs (AMD EPYC).", "the phases, bands and saddle relaxed again in r²SCAN, in our DFT code, with steps from PET-MAD (95 atoms): 18,482 s on 8 vCPUs (Intel Xeon).", "tighter r²SCAN relaxations of the phases in our DFT code (95 atoms): 1,190 s on 8 vCPUs (Intel Xeon).", "r²SCAN single points in our DFT code, with a search for lower electronic states (95 atoms): 1,672 s on 8 vCPUs (AMD EPYC).", "the phases, bands and saddle relaxed again in PBEsol, in our DFT code, with steps from PET-MAD (95 atoms): 5,759 s on 8 vCPUs (AMD EPYC).", "tighter PBEsol relaxations of the phases in our DFT code (95 atoms): 272 s on 8 vCPUs (Intel Xeon).", "PBEsol single points in our DFT code, with a search for lower electronic states (95 atoms): 822 s on 16 vCPUs (Intel Xeon 6975P-C).", "the phases, bands and saddle relaxed again in LDA, in our DFT code, with steps from PET-MAD (95 atoms): 4,693 s on 8 vCPUs (AMD EPYC).", "tighter LDA relaxations of the phases in our DFT code (95 atoms): 481 s on 8 vCPUs (Intel Xeon).", "LDA single points in our DFT code, with a search for lower electronic states (95 atoms): 315 s on 16 vCPUs (AMD EPYC).", "HSE06 single points in our DFT code, with a search for lower electronic states (95 atoms): 135 s on one H200.", "r²SCAN+rVV10 single points in our DFT code, with a search for lower electronic states, 2 runs (95 atoms): 229 to 241 s each on 16 vCPUs (AMD EPYC)."]}